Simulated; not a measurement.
{"formula": "La3Sc5", "space_group": "Cmmm", "property": "electric field gradients and quadrupole couplings", "method": {"name": "r²SCAN", "program": "dft", "known_error": "In our tests on 74 crystals, 83 quadrupole couplings of various elements lay typically 10% from the measured ones, and within 25% four times in five, though small ones can be far off."}, "notes": ["The gradients are for atoms at rest. Vzz is the tensor's principal value of largest size. A coupling is the size of eQVzz/h, for the isotope's tabulated quadrupole moment Q (Stone, IAEA, INDC(NDS)-0833, 2021). A site's number counts its element's sites in the structure's order."], "caution": "Some of these results are doubtful; see the notes after them.", "values": {"sites": {"La1": {"Vzz_1e21_V_per_m2": 2.59, "asymmetry": 0.64, "isotope": "139La", "quadrupole_coupling_size_MHz": 12.9, "highest_NQR_line_MHz": 2.64}, "La2": {"Vzz_1e21_V_per_m2": -2.23, "asymmetry": 0.13, "isotope": "139La", "quadrupole_coupling_size_MHz": 11.1, "highest_NQR_line_MHz": 2.38}, "Sc1": {"Vzz_1e21_V_per_m2": -1.88, "asymmetry": 0.19, "Vzz_axis": "along a", "isotope": "45Sc", "quadrupole_coupling_size_MHz": 10.0, "highest_NQR_line_MHz": 2.14}, "Sc2": {"Vzz_1e21_V_per_m2": 2.66, "asymmetry": 0.98, "isotope": "45Sc", "quadrupole_coupling_size_MHz": 14.1, "highest_NQR_line_MHz": 2.72}, "Sc3": {"Vzz_1e21_V_per_m2": 2.38, "asymmetry": 0.94, "Vzz_axis": "along a", "isotope": "45Sc", "quadrupole_coupling_size_MHz": 12.7, "highest_NQR_line_MHz": 2.45}}}, "structure": {"cell": {"a": 8.866, "b": 10.242, "c": 5.102}, "sites": [["La", "2a", 0, 0, 0], ["La", "4j", 0, 0.2617, 0.5], ["Sc", "2b", 0.5, 0, 0], ["Sc", "4e", 0.25, 0.25, 0], ["Sc", "4h", 0.2536, 0, 0.5]], "relaxed_in": "r²SCAN", "starting_structure": "a calculated one from the Alexandria database"}, "ground_state": {"method": "r²SCAN", "program": "dft", "energy_above_hull_meV_per_atom": 98, "magnetic_order": "none"}, "notes_on_the_results": {"notes": ["At La1 and La2, a coarser mesh of k-points may change the gradient by up to a quarter, or by 0.04 × 10²¹ V/m² where it is small.", "Where the asymmetry is near 1, Vzz's sign and axis say little."]}, "run_times": {"this_property": ["r²SCAN single point with electric field gradients, 2 runs (8 atoms): 26 s (784 k-points) and 29 s (1,728 k-points) on 16 vCPUs (Intel Xeon)."]}}